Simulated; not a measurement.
{"formula": "C7H5CuN5O3", "space_group": "P-1", "property": "band gap", "method": {"name": "HSE06, without phonons or spin–orbit coupling", "program": "dft", "known_error": "In our tests on nine magnetic oxides of copper, HSE06's gap was always wider than the measured one, by 1.4 eV on average."}, "notes": ["Excitations within a partly filled d shell can absorb light far below this gap.", "Coordinates of k are in the reciprocal axes of the conventional cell.", "The remaining notes are on the crystal's structure and ground state.", "r²SCAN binds monovalent Cu in oxides too weakly against divalent Cu and the metal, by about 0.1 eV for each Cu atom in our test against measurement. So it makes Cu₂O unstable against CuO and Cu, though the real one is stable.", "r²SCAN+rVV10 can choose the wrong magnetic order, or give one to a crystal that really has none."], "caution": "The crystal's structure or ground state is in some doubt; see the notes after the results.", "values": {"band_gap_eV": 4.02, "gap_type": "direct", "valence_top_at": "zone-boundary point k = (0, 0.5, 0)", "conduction_bottom_at": "zone-boundary point k = (0, 0.5, 0)", "least_direct_gap_eV": 4.02, "sizes_of_the_largest_moments_within_atomic_spheres_μB": {"Cu": 0.76}}, "structure": {"cell": {"a": 6.432, "b": 7.985, "c": 9.587, "alpha": 88.99, "beta": 73.14, "gamma": 67.84}, "sites": [["Cu", "2i", 0.2417, 0.208, 0.2061], ["C", "2i", 0.1038, 0.9238, 0.6653], ["C", "2i", 0.1282, 0.9196, 0.319], ["C", "2i", 0.1415, 0.5791, 0.0844], ["C", "2i", 0.2887, 0.7772, 0.9631], ["C", "2i", 0.3423, 0.6342, 0.3585], ["C", "2i", 0.4498, 0.344, 0.7127], ["C", "2i", 0.4683, 0.1785, 0.7665], ["O", "2i", 0.0843, 0.78, 0.7172], ["O", "2i", 0.2588, 0.2809, 0.4237], ["O", "2i", 0.2883, 0.9443, 0.6037], ["N", "2i", 0.1173, 0.736, 0.0391], ["N", "2i", 0.1309, 0.7662, 0.3737], ["N", "2i", 0.1385, 0.4445, 0.1326], ["N", "2i", 0.3195, 0.9525, 0.25], ["N", "2i", 0.43, 0.8317, 0.8984], ["H", "2i", 0.1437, 0.2542, 0.5034], ["H", "2i", 0.2804, 0.4524, 0.7244], ["H", "2i", 0.3407, 0.5088, 0.4035], ["H", "2i", 0.3174, 0.1468, 0.8226], ["H", "2i", 0.4162, 0.1985, 0.4252]], "relaxed_in": "r²SCAN+rVV10", "starting_structure": "a measured one from the Crystallography Open Database"}, "ground_state": {"method": "r²SCAN+rVV10", "program": "dft", "energy_above_hull_meV_per_atom": 256, "band_gap_eV": 1.68, "magnetic_order": "antiferromagnetic", "kind_of_order_is_decided_in_this_method": false}, "notes_on_the_results": {"notes": ["The conduction bands are as low at the zone-boundary point k = (0.5, 0, 0.5), to within 0.01 eV.", "The remaining notes are on the crystal's structure and ground state.", "Its volume ends 7% smaller than in the measured structure from which it began. The calculation leaves out thermal and zero-point expansion.", "The magnetic order is undecided, since the lowest states are too close to rank with confidence.", "The gap depends on the order: in r²SCAN+rVV10 and on the same k-points, another state, with a net moment of 1.0 μB per formula unit, has a gap that is 0.12 eV narrower."]}, "run_times": {"this_property": ["HSE06 single point with band energies (42 atoms, 18 k-points, bands at 7 k-points, spin-polarised): 3.0 min on 16 vCPUs (Intel Xeon)."]}}